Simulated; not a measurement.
{"formula": "Ba2MgSi2O7", "space_group": "P-42_1m", "property": "point defect", "of": {"defect": "Si on Mg's site"}, "method": {"name": "r²SCAN supercell at one k-point, searched from several starting structures in PBEsol, relaxed in VASP, given its energies by single points in our DFT code, corrected for its size, and set against HSE06's band edges", "program": "VASP 6.6.1 for the supercells' structures, with our DFT code for their energies, our DFT code for the band edges and the permittivity, and pydefect 0.10.1 for the correction", "known_error": "This sort of defect wasn't checked systematically, but donors' levels deeper than 0.1 eV were 0.4 eV from measured ones on average, and anion vacancies' 0.6 eV; formation energies were 0.5 eV off for Schottky and Frenkel pairs, nearly all in halides, and a like calculation of neutral oxygen vacancies was 0.8 eV off. All those tests but the oxygen vacancies' had VASP's energies for the supercells, and not our DFT code's. The cells weren't relaxed again in our DFT code, which would usually change the energies only slightly. A capture's relaxation and emission peak are more sensitive to that."}, "notes": ["Charges from +2 to 0 were calculated, in a supercell of 48 atoms whose images lie 9.8 Å apart. There, at one mean-value k-point, away from Γ, VASP relaxed ten defect structures with PBEsol, and then, with r²SCAN, the best at each charge that the defect held. A relaxation stops, often at its first step in the second functional, once it is predicted to gain under 4 meV more in the first or 8 meV in the second, and that gain is counted. One that runs out of steps may have up to 50 meV left. The size correction (after Kumagai and Oba) uses a static permittivity of 7.4 to 8.0 by axis.", "The remaining notes are on the crystal's structure and ground state.", "The gap in r²SCAN is typically 20 to 30% too narrow, by our tests."], "caution": "Some of these results are doubtful; see the notes after them.", "values": {"host_band_gap_eV": 6.27, "stable_charges": [2, 0], "further_charges_may_be_stable": true, "transition_levels": [{"charges": "+2/0", "above_valence_band_eV": 4.74, "below_conduction_band_eV": 1.53}], "formation_energy_with_fermi_level_at_valence_band_top_eV": {"+2": -6.92, "+1": -1.94, "0": 2.56}, "formation_energy_with_fermi_level_in_mid_gap_eV": -0.65, "growth_for_these_energies": {"favours_the_defect": "most", "chemical_potentials_from_elements_at_0_K_eV": {"Si": 0.0, "Mg": -1.63}, "in_equilibrium_with": ["elemental Si", "solid BaSiO₃ from the Materials Project", "solid Ba₂Si₃O₈ from the Materials Project"]}, "opposite_growth": {"chemical_potentials_from_elements_at_0_K_eV": {"Si": -7.66, "Mg": -4.85}, "in_equilibrium_with": ["O₂ gas at 1000 K and 1 bar", "solid MgO from the Materials Project", "solid Ba₂SiO₄ from the Materials Project"], "adds_to_formation_energy_eV": 4.44}, "capture_of_a_carrier": {"charge_before": 0, "captures": "hole", "zero_phonon_line_eV": 4.51, "relaxation_energy_eV": 1.76, "mean_phonon_energy_meV": 66, "huang_rhys_factor": 26.6, "classical_barrier_to_nonradiative_capture_eV": 1.07, "emission_peak_if_radiative_eV": 2.75, "emission_width_at_300_K_eV": 0.87}}, "structure": {"cell": {"a": 8.214, "c": 5.424}, "sites": [["Ba", "4e", 0.1648, 0.6648, 0.4899], ["Mg", "2a", 0, 0, 0], ["Si", "4e", 0.3629, 0.8629, 0.0448], ["O", "2c", 0, 0.5, 0.8616], ["O", "4e", 0.3593, 0.8593, 0.7487], ["O", "8f", 0.0778, 0.1944, 0.8226]], "relaxed_in": "r²SCAN", "starting_structure": "a calculated one from the Materials Project"}, "ground_state": {"method": "r²SCAN", "program": "our DFT code", "energy_above_hull_meV_per_atom": 0, "magnetic_order": "none"}, "notes_on_the_results": {"notes": ["Aligned by the mean electrostatic potential, HSE06's valence-band top lies 0.81 eV below r²SCAN's, and its conduction-band bottom 0.29 eV above r²SCAN's, whose gap is 5.17 eV with the supercell's settings. Unless it is said below, a deep level stays put while those edges move, so its depth changes by that edge's shift.", "The formation energies and levels are from single points in our DFT code with r²SCAN, at the same k-point, on the structures that VASP relaxed: the perfect cell's and the defect's at charges of +2, +1 and 0. The elements' energies are our DFT code's too, as the chemical potentials are. The structures, the spins, the orbitals that decide which states count and the relaxation that follows a capture are VASP's. So are r²SCAN's own gap and band edges above, and the energy by which the perfect crystal traps a carrier, which therefore compares only roughly with the energies here.", "The level (+2/0) takes more than one electron at once (negative U), and there the charge +1 lies 0.24 eV higher.", "At a charge of +2, it has 4 O at 1.66 Å, where Mg had 4 O at 1.97 Å. At a charge of 0, it has 4 O at 1.84 Å, where Mg had 4 O at 1.97 Å, and lies 0.6 Å off the site.", "At a charge of 0 the defect can capture a hole from the valence-band top, which frees 4.51 eV. The atoms then move, by 4.1 amu^½ Å in mass-weighted distance, and give 1.76 eV to phonons, so the emission peaks at 2.75 eV. Of that relaxation, 0.48 eV is the correction for the cell's size, mostly for the ions' polarisation beyond it. The motion and its forces are only those within the cell. By the forces that set off that motion, the phonons' mean energy is 66 meV, and so the Huang–Rhys factor is 27. That makes the band 0.80 eV wide at half its height in the cold, and 0.87 eV at 300 K. The two states' parabolas cross 1.1 eV up, which is the classical barrier to capture without light. Any error in HSE06's gap passes into these energies. This capture is at the level (+1/0), 4.51 eV above the valence-band top and 1.76 eV below the conduction-band bottom. That isn't among the levels above, since the state at a charge of +1 misses being stable by 0.24 eV where it comes nearest. In that state, with one unpaired electron and 42% of the atoms' spin on one Si, it has 4 O at 1.74 Å, where Mg had 4 O at 1.97 Å, and lies 0.4 Å off the site. Stiff modes rule the phonons' mean energy, so the Huang–Rhys factor is a lower bound. The hole is taken from its band's edge, though by this method it first traps itself in this crystal, by 0.83 eV, which would lower the zero-phonon line by as much. In our tests in GaN, this method's emission peaks were 0.15 to 0.9 eV too low.", "No run was made at a negative charge, since the search stops where PBEsol shows no level of the defect's own for more electrons, so such a state isn't ruled out.", "O₂ is taken as no richer than at 1000 K and 1 bar, and all else is at 0 K. With the Fermi level less than 3.46 eV above the valence-band top its energy is below zero, so it would form until it had pushed the Fermi level back.", "Only the nearest neighbours are listed, so longer bonds may be left out. HSE06 often makes so wide a gap too narrow, by a few tenths of an eV or, in the widest, by over 2 eV, so levels may lie further from one edge or both than is given, and one just inside the true gap may be missed. The edges' error also passes into the formation energies of charged states, and of those with a shallow or localised carrier."]}, "run_times": {"this_property": ["Our DFT code, r²SCAN single point, 5 runs: from 11 s (24 atoms, 24 k-points) to 55 s (48 atoms, 1 k-point, spin-polarised, charged cell) on 4 vCPUs, summing to 2.5 min.", "Our DFT code, HSE06 single point with band energies (24 atoms, 16 k-points, bands at 1 k-point): 58 s on 16 vCPUs (AMD EPYC).", "Our DFT code, r²SCAN single point with band energies (24 atoms, 54 k-points, bands at 4 k-points): 17 s on 4 vCPUs (AMD EPYC).", "Our DFT code, r²SCAN DFPT Γ-point phonons, permittivity and Born charges with their ground state (24 atoms, 24 k-points, further k-points of its own for the field's response): 50 s on 16 vCPUs (AMD EPYC).", "pydefect, finite-size charge corrections, 10 runs: 2 s each on 4 vCPUs (AMD EPYC), summing to 20 s.", "Its runs, timed or not, include those on the perfect crystal, and any on an element, but not those behind its hull of competing phases."]}}